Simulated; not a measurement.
{"formula": "Th5Bi3", "space_group": "P6_3/mcm", "property": "relaxed structure and formation energy", "method": {"name": "r²SCAN+rVV10", "program": "our DFT code", "known_error": "On compounds with a large volume per atom in our tests, it missed measured formation enthalpies by 0.06 eV per atom and volumes by 1.7% on average. Its competing phases and elements may have used one too. Put on one zero, their energies agreed within 0.13 meV per atom in nine of ten, but about one magnetic run in fifty ended in another state."}, "notes": ["A learned potential took the relaxation's first steps, and DFT finished it. No distortion of lower symmetry was looked for, except any that an order of spins or orbitals brings, so the crystal may be unstable against one.", "The values with spin–orbit coupling rest on a further run, with no atom moved and the spins started along c. All the others leave it out. In our tests on ThN and ThTe, the coupling raised the formation energy by 0.01 eV per atom in our DFT code, but by 0.06 and 0.03 in VASP.", "The hull is built from a list of measured and predicted phases of these elements, in the same method. Most of those were relaxed by a learned potential and then loosely by DFT, which in a few left the potential's cell as it was.", "In our tests the cohesive energies of Th to Cm missed by up to 1 eV per atom.", "Without spin–orbit coupling, which lowers free atoms of Tl, Pb, Bi and Po, the cohesive energy is too high.", "The states at the Fermi level are averaged over about 0.1 eV.", "A label such as Th1 counts that element's sites, in the structure's order.", "The formation energy is relative to fcc Th and rhombohedral Bi.", "Our list of phases has no other structure of this formula, so none was compared.", "Thorium has no stable isotope, so this crystal is radioactive."], "caution": "Some of these results are doubtful; see the notes after them.", "values": {"formation_energy_eV_per_atom": -0.522, "energy_above_hull_meV_per_atom": 78, "cohesive_energy_eV_per_atom": 5.45, "band_gap_eV": 0.0, "states_at_fermi_level_per_eV_per_atom": 1.2, "unenhanced_sommerfeld_coefficient_mJ_per_K2_per_mol_of_atoms": 2.83, "density_g_per_cm3": 11.68, "volume_Å3_per_atom": 31.76, "magnetic_order": "ferromagnetic", "kind_of_order_is_decided_in_this_method": false, "net_moment_μB_per_formula_unit": 1.25, "formation_energy_with_spin_orbit_eV_per_atom": -0.512, "band_gap_with_spin_orbit_eV": 0.0, "states_at_fermi_level_with_spin_orbit_per_eV_per_atom": 1.19, "dimensions_of_bonding": 3, "is_polar": false, "nearest_neighbours_Å": {"Th–Th": 3.23, "Th–Bi": 3.24}, "neighbours": {"Th1": "8 Th (2 at 3.23 and 6 at 3.95 Å) and 6 Bi at 3.37 Å", "Th2": "5 Bi (2 at 3.24, 1 at 3.41 and 2 at 3.47 Å) and 8 Th (4 at 3.95 and 4 at 4.05 Å)", "Bi": "9 Th at 3.24 to 3.47 Å"}, "shortest_distances_of_other_pairs_Å": {"Bi–Bi": 3.89}, "lowest_mixture_of_other_formulas": [{"formula": "Th10Bi7", "space_group": "P-31m", "share_of_atoms": 0.911, "formation_energy_eV_per_atom": -0.659, "structure_is_by_analogy": true}, {"formula": "Th", "share_of_atoms": 0.089}], "energy_above_that_mixture_meV_per_atom": 78}, "structure": {"cell": {"a": 9.525, "c": 6.468}, "sites": [["Th", "4d", "1/3", "2/3", 0], ["Th", "6g", 0.2555, 0, 0.25], ["Bi", "6g", 0.6138, 0, 0.25]], "relaxed_in": "r²SCAN+rVV10", "before_relaxation": {"source": "a calculated one from the Materials Project", "space_group": "P6_3/mcm", "cell": {"a": 9.539, "c": 6.561}, "sites": [["Th", "4d", "1/3", "2/3", 0], ["Th", "6g", 0.2525, 0, 0.25], ["Bi", "6g", 0.611, 0, 0.25]]}}, "notes_on_the_results": {"notes": ["The relaxed crystal is itself among the listed phases, one from the Materials Project, and the Materials Project or the COD lists a sample in its space group.", "The magnetic order is undecided, since the lowest states are too close to rank with confidence. DFT often gives a metal weak moments that the real one lacks, so this one's may not be real.", "Spin–orbit coupling takes its largest spin moment from 0.12 to 0.07 μB."]}, "run_times": {"relaxation_and_ground_state": ["Our DFT code, r²SCAN+rVV10 single point, 2 runs (16 atoms): 26 s (96 k-points, light settings) and 67 s (36 k-points, spin-polarised) on 4 vCPUs (AMD EPYC).", "Our DFT code, r²SCAN+rVV10 single point, 11 runs: from 17 s (16 atoms, 216 k-points) to 3.1 min (16 atoms, 96 k-points, spin-polarised, light settings) on 16 vCPUs (AMD EPYC), summing to 14 min.", "Our DFT code, r²SCAN+rVV10 relaxation, 5 runs (16 atoms): from 19 s (96 k-points, 5 steps) to 84 s (216 k-points, spin-polarised, 4 steps) on 16 vCPUs (AMD EPYC), summing to 3.8 min.", "Our DFT code, r²SCAN+rVV10 single point with band energies (16 atoms, 216 k-points, bands at 68 k-points, spin-polarised): 98 s on 16 vCPUs (AMD EPYC).", "Our DFT code, r²SCAN+rVV10 single point with density of states (16 atoms, 45 k-points, 360-point k-mesh for the density of states, spin-polarised): 52 s on 16 vCPUs (AMD EPYC).", "Our DFT code, r²SCAN+rVV10+SOC single point with density of states (16 atoms, 45 k-points, 360-point k-mesh for the density of states): 6.5 min on 16 vCPUs (AMD EPYC).", "Together these used 7.1 vCPU-hours."]}}